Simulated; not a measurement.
{"formula": "SrCa8As6", "space_group": "R-3", "property": "relaxed structure and formation energy", "method": {"name": "r²SCAN+rVV10", "program": "dft", "known_error": "On compounds with a large volume per atom in our tests, it missed measured formation enthalpies by 0.06 eV per atom and volumes by 1.7% on average. Its competing phases and elements may have used one too. Put on one zero, their energies agreed within 0.13 meV per atom in nine of ten, but about one magnetic run in fifty ended in another state."}, "notes": ["A learned potential took the relaxation's first steps, and DFT finished it. No distortion of lower symmetry was looked for, except any that an order of spins or orbitals brings, so the crystal may be unstable against one.", "The hull is built from a list of measured and predicted phases of these elements, in the same method. Most of those were relaxed by a learned potential and then loosely by DFT, which in a few left the potential's cell as it was.", "A label such as Ca1 counts that element's sites, in the structure's order.", "The formation energy is relative to fcc Sr (ferromagnetic in r²SCAN+rVV10, unlike the real metal; the moments lower that metal by about 8 meV per Sr atom), fcc Ca and grey As.", "Our list of phases has no other structure of this formula, so none was compared.", "The gap in r²SCAN+rVV10 is typically 20 to 30% too narrow, by our tests."], "structure": {"cell": {"a": 8.282, "c": 21.805}, "sites": [["Sr", "3a", 0, 0, 0], ["Ca", "6c", 0, 0, 0.333], ["Ca", "18f", 0.0006, 0.335, 0.7816], ["As", "18f", 0.0008, 0.3375, 0.9224]], "relaxed_in": "r²SCAN+rVV10", "before_relaxation": {"source": "a calculated one from the Alexandria database", "space_group": "R-3", "cell": {"a": 8.35, "c": 22.038}, "sites": [["Sr", "3a", 0, 0, 0], ["Ca", "6c", 0, 0, 0.333], ["Ca", "18f", 0.0004, 0.3347, 0.7815], ["As", "18f", 0.0007, 0.3374, 0.9225]]}}, "values": {"formation_energy_eV_per_atom": -1.368, "energy_above_hull_meV_per_atom": 20, "cohesive_energy_eV_per_atom": 3.9, "band_gap_eV": 1.7, "gap_is_direct": false, "least_direct_gap_eV": 2.01, "density_g_per_cm3": 3.3, "volume_Å3_per_atom": 28.78, "magnetic_order": "none", "dimensions_of_bonding": 3, "is_polar": false, "nearest_neighbours_Å": {"Ca–As": 2.86, "Sr–As": 3.27}, "neighbours": {"Sr": "6 As at 3.27 Å [SrAs₆ octahedron, angles 84 to 96°]", "Ca1": "6 As (3 at 3.22 and 3 at 3.23 Å) [CaAs₆ octahedron, angles 84 to 95°]", "Ca2": "4 As (1 at 2.86, 2 at 2.89 and 1 at 3.07 Å) [CaAs₄ tetrahedron, angles 106 to 114°]", "As": "6 Ca at 2.86 to 3.23 Å and 1 Sr at 3.27 Å"}, "shortest_distances_of_other_pairs_Å": {"Ca–Ca": 3.56, "Sr–Ca": 3.72}, "lowest_mixture_of_other_formulas": [{"formula": "Ca3As2", "space_group": "Pnma", "share_of_atoms": 0.667, "formation_energy_eV_per_atom": -1.382, "structure_is_from": "our own calculations"}, {"formula": "SrCa2As2", "space_group": "P-3m1", "share_of_atoms": 0.333, "formation_energy_eV_per_atom": -1.4, "structure_is_by_analogy": true}], "energy_above_that_mixture_meV_per_atom": 20}, "notes_on_the_results": {"notes": ["Through its 6 As, Sr shares edges with 12 Ca, and corners with 12 Ca. Through its 6 As, Ca1 shares edges with 3 Sr and 9 Ca, and corners with 12 Ca (Ca–As–Ca 122 to 165°). Through its 4 As, Ca2 shares edges with 1 Sr and 5 Ca, and corners with 2 Sr and 10 Ca (Ca–As–Ca 111 to 165°).", "The relaxed crystal is itself among the listed phases, one from Alexandria.", "No moments survive from a start with parallel spins.", "The band gap is indirect, from Γ to a point near k = (0, 0, 1). At their nearest, the two edges' k-points lie 0.29 Å⁻¹ apart. The least direct gap lies at a point near k = (0, 0, 0.2). Here k is in the reciprocal axes of the conventional cell."]}, "run_times": {"relaxation_and_ground_state": ["The learned potential PET-MAD, first guess at the structure, which DFT may not use (15 atoms): 20 s on 4 vCPUs (AMD EPYC).", "r²SCAN+rVV10 single point (15 atoms, 3×3×3 k-mesh, spin-polarised): 19 s on 4 vCPUs (AMD EPYC).", "r²SCAN+rVV10 single point (15 atoms, 98 k-points): 8 s on 16 vCPUs (AMD EPYC).", "r²SCAN+rVV10 relaxation (15 atoms, 3×3×3 k-mesh, 5 steps): 9 s on 16 vCPUs (Intel Xeon).", "r²SCAN+rVV10 single point with band energies, 2 runs (15 atoms, 3×3×3 k-mesh): 9 s (bands at 31 k-points) and 12 s (bands at 44 k-points) on 16 vCPUs (AMD EPYC).", "r²SCAN+rVV10 single point with band energies (15 atoms, 3×3×3 k-mesh, bands at 7 k-points): 14 s on 4 vCPUs (AMD EPYC).", "Together these used 14 vCPU-minutes."]}}